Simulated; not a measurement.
{"formula": "Ca2CoWO6", "space_group": "P2_1/c", "property": "refractive index and optical absorption", "method": {"name": "r²SCAN+U by independent particles, moved to HSE06's gap, without excitons, local fields, phonons or spin–orbit coupling", "program": "dft", "known_error": "We have no test on magnets, and in our tests on 54 other crystals with direct gaps over 1.2 eV, it missed the refractive index measured below the gap by 3% on average."}, "notes": ["In a magnet one shift for all transitions is crude, and those within an ion's own shell, which colour many such crystals, are missing. If p, d or f levels of W form a band edge, spin–orbit coupling mixes them, which can brighten a weak or forbidden transition, though not one that parity forbids.", "Spin–orbit coupling, which is left out, narrows the band gap by an estimated 0.09 eV, and may move the onsets by as much.", "The onsets share the error of HSE06's gap. In our tests on 44 magnetic insulators of 3d metals, HSE06 missed the measured gap, mostly an edge of absorption, by 0.7 eV on average, and was usually too wide.", "The remaining notes are on the crystal's structure and ground state.", "In our tests on oxides, the gap in r²SCAN with a U missed measured ones by 0.5 eV on average, and was about as often too wide as too narrow.", "r²SCAN+U can choose the wrong magnetic order, or give one to a crystal that really has none."], "structure": {"cell": {"a": 5.405, "b": 5.59, "c": 9.392, "beta": 124.8}, "sites": [["Ca", "4e", 0.2336, 0.0555, 0.7474], ["Co", "2a", 0, 0, 0], ["W", "2d", 0.5, 0, 0.5], ["O", "4e", 0.1677, 0.1923, 0.4549], ["O", "4e", 0.2596, 0.7172, 0.4469], ["O", "4e", 0.3555, 0.0317, 0.2608]], "relaxed_in": "r²SCAN+U (U = 2.3 eV on Co and 3 eV on W)", "starting_structure": "a measured one from the Crystallography Open Database"}, "values": {"refractive_index_at_long_wavelengths": 2.15, "electronic_permittivity": 4.63, "refractive_index_at_589_nm": 2.23, "refractive_index_at_589_nm_by_polarisation": {"along c": 2.21, "perpendicular to the bc plane": 2.23, "along b": 2.25}, "birefringence_at_long_wavelengths": 0.03, "birefringence_at_589_nm": 0.037, "abbe_number": 20, "onset_of_direct_absorption_at_1_per_μm_eV": 3.81, "onset_above_band_gap_eV": 0.22, "onset_of_direct_absorption_at_10_per_μm_eV": 4.14, "direct_absorption_at_589_nm_per_μm": 0, "efficiency_of_an_ideal_solar_cell_0.5_μm_thick_by_direct_absorption_percent": 0.3}, "ground_state": {"method": "r²SCAN+U", "program": "dft", "energy_above_hull_meV_per_atom": 0, "magnetic_order": "antiferromagnetic"}, "notes_on_the_results": {"notes": ["Every transition is moved up by 0.79 eV, which makes the least direct gap 3.67 eV, as in HSE06. The band gap in HSE06 is 3.59 eV, and without phonons nothing is absorbed between the two.", "The transition across r²SCAN+U's least direct gap is forbidden or nearly so: its Kane energy 2|p|²/m is under 0.01 eV. The first transition at that point whose mean Kane energy is 1 eV or more lies 1.48 eV higher.", "The polarisations' onsets lie close together: their spread, from where one reaches 1 per μm to where all do, is 0.01 eV.", "Up to 11 eV, the mean ε₂, smoothed, has peaks of 3.3 at 4.4 eV, 7.0 at 5.8 eV and 5.0 at 9.7 eV."]}, "run_times": {"this_property": ["HSE06 single point with band energies (40 atoms, 16 k-points, bands at 2 k-points, spin-polarised): 13 min on 32 vCPUs (AMD EPYC).", "r²SCAN+U single point with independent-particle optics, 2 runs (40 atoms, 96 k-points, spin-polarised): 3.5 min (1 k-point for the optics, 139 empty bands) and 69 min (187 empty bands) on 16 vCPUs (AMD EPYC).", "Together these used 26 vCPU-hours."]}}